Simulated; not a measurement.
{"reaction": "Ti(CF3)(NMe2)3 → Ti(NMe2)3 + CF3", "what": "Loss of CF3 from tris(dimethylamido)(trifluoromethyl)titanium as a radical, in the gas", "ligands": {"CF3": "trifluoromethyl", "NMe2": "dimethylamido"}, "about": "Each species is calculated as one uncharged molecule in vacuum, in its lowest form found, whatever its form in a real solid, liquid or vapour. Molecules are chosen to fill series, and some have never been made.", "series": ["Loss of CF3 from M(CF3)(NMe2)3 as a radical, in the gas", "Loss of X from Ti(NMe2)3X as a radical, in the gas", "Loss of CF3 from Ti(CF3)Z3 as a radical, in the gas"], "method": {"program": "The DFT code, in Gaussian basis sets, with all electrons and scalar relativity (X2C).", "structures": "Shapes, conformers and spins were searched with the learned potential OrbMol-v2. The lowest few of each spin were then relaxed in PBE0-D3(BJ), which also gave the harmonic vibrations. That used x2c-TZVPPall on C and H, and the energies' basis on other atoms.", "energies": "Single points on those structures, each with a search for lower electronic states, in x2c-TZVPPall (quadruple zeta from K on) with added diffuse functions, and with no counterpoise correction. Open shells are unrestricted, and so is a singlet where that lowers it. Each species has the spin that is lowest in ωB97M-V, which is the main method. ωB97M(2) is a double hybrid. Its second-order term can fail badly for a partly filled d shell, above all in the first row.", "CCSD(T)": "On restricted Hartree–Fock orbitals, in x2c-TZVPPall, plus MP2's change on going to x2c-QZVPPall with added diffuse functions. Hf to Hg instead have cc-pwCVTZ-PP and cc-pwCVQZ-PP, with core potentials. The valence is correlated, with any shells just under it, and the rest is frozen. It isn't extrapolated to a complete basis.", "thermal_terms": "An ideal gas at 1 bar, of rigid rotors with PBE0-D3(BJ)'s unscaled harmonic vibrations. The entropy of modes under about 100 cm⁻¹ is damped by Grimme's formula. Only one conformer counts, so entropies and free energies of floppy molecules are rough. All the methods share these terms, and the spin–orbit shift.", "charges_and_bond_orders": "Intrinsic charges and spin populations come from the DFT code's own form of intrinsic atomic orbitals, and bond orders are Wiberg–Mayer indices in similar orbitals.", "spin_orbit_coupling": "Only degenerate radicals' first-order lowering is counted, from their PBE0 orbitals, or for a free atom from the DFT code's built-in PBE atom."}, "check_against_measurements": "On 30 measured transition metals' bond enthalpies (nearly all to F, Cl or methyl, and none of them to Zr or Hf), ωB97M-V is off by a mean of 18 kJ/mol (4.8%), and passes the marks that were set beforehand. Its changes between like molecules are 23% off, and 47 of the 49 clear ones have the right sign. The other methods' mean errors are PBE0-D3(BJ) 3.7%, r²SCAN-D4 6.2%, ωB97M(2) 5.3%, CCSD(T) 3.8% on 25. CCSD(T)'s leaves out 1 case with a free Cu atom or opposed spins, withheld by a rule made after this check showed that such values can be far off.", "check_of_the_search": "Of 139 random reactions that were searched again, with 2.5 times the effort and other random starts, 0 of 263 species and 2 of 32 saddles came out over 4 kJ/mol lower. The largest fall in a barrier was 41 kJ/mol (13%). The reaction enthalpies moved by a mean of 0.1 kJ/mol (0.04%). That leaves out 1 whose repeat hadn't ended.", "products_less_reactants": {"enthalpy_at_298_K_kJ_per_mol": {"ωB97M-V": 301.4, "PBE0-D3(BJ)": 284.6, "r²SCAN-D4": 299.8, "ωB97M(2)": 317.5, "CCSD(T)": 320.0}, "agreement": "The 5 values agree on its sign. They span 35 kJ/mol, or 12% of ωB97M-V's.", "its_parts_kJ_per_mol": {"ωB97M-V electronic energy": 307.6, "spin–orbit shift": 0.0, "PBE0-D3(BJ) zero-point energy": -6.6, "heating to 298 K": 0.4}, "PBE0-D3(BJ)_entropy_at_298_K_J_per_mol_K": 187, "ωB97M-V_Gibbs_energy_at_1_bar_kJ_per_mol": {"298 K": 246, "500 K": 207, "700 K": 170}, "D3(BJ)_dispersion's_part_of_PBE0's_value_kJ_per_mol": 16.4}, "the_broken_bond_in_PBE0-D3(BJ)": {"ligand": "CF3", "distances_Å": {"Ti–C": 2.19}, "bond_order": 0.63, "relaxed_force_constant_N_per_m": 160, "ligand's_intrinsic_charge_e": -0.51, "ligand's_Bader_charge_e": -0.67, "electronic_energy_to_part_the_unrelaxed_fragments_kJ_per_mol": 350, "their_relaxation_afterwards_kJ_per_mol": {"the rest": -18, "the ligand": -40}}, "ceilings_on_the_rate": {"method": "A rough ceiling, as no path was searched: the equilibrium constant, times the rate at which the two products would rejoin if every collision of hard spheres 5 Å across did so, and at most kT/h. A barrier to rejoining, a change of spin or the need to line up makes the real rate lower, perhaps by powers of ten. It's the forward rate alone, in the high-pressure limit, so a small molecule at a reactor's pressure can be far slower, and a surface far faster. The rates aren't checked against measurements, and an error of 10 kJ/mol changes one 8-fold at 300 °C. The methods share their entropies, whose error can be tenfold too, and isn't in the spread.", "200 °C": {"log10_of_the_rate_per_s": {"ωB97M-V": -13.7, "PBE0-D3(BJ)": -11.8, "r²SCAN-D4": -13.5, "ωB97M(2)": -15.5, "CCSD(T)": -15.7}, "spread_across_methods_in_powers_of_ten": 3.9, "in_ωB97M-V": {"set_by": "the products' parting", "ΔH_kJ_per_mol": 299, "log10_of_the_prefactor_of_exp(−ΔH/RT)_per_s": 19.3}}, "300 °C": {"log10_of_the_rate_per_s": {"ωB97M-V": -7.9, "PBE0-D3(BJ)": -6.4, "r²SCAN-D4": -7.8, "ωB97M(2)": -9.4, "CCSD(T)": -9.6}, "spread_across_methods_in_powers_of_ten": 3.2, "in_ωB97M-V": {"set_by": "the products' parting", "ΔH_kJ_per_mol": 297, "log10_of_the_prefactor_of_exp(−ΔH/RT)_per_s": 19.1}}, "400 °C": {"log10_of_the_rate_per_s": {"ωB97M-V": -3.9, "PBE0-D3(BJ)": -2.6, "r²SCAN-D4": -3.8, "ωB97M(2)": -5.1, "CCSD(T)": -5.3}, "spread_across_methods_in_powers_of_ten": 2.7, "in_ωB97M-V": {"set_by": "the products' parting", "ΔH_kJ_per_mol": 295, "log10_of_the_prefactor_of_exp(−ΔH/RT)_per_s": 19.0}}}, "species": [{"species": "Ti(CF3)(NMe2)3", "name": "tris(dimethylamido)(trifluoromethyl)titanium", "formula": "C7H18F3N3Ti", "spin": "singlet", "starts_relaxed": {"by the learned potential": 32, "by DFT, until clearly higher": 1}, "in_PBE0-D3(BJ)": {"bonds_to_the_centre": [{"ligand": "CF3", "count": 1, "distances_Å": {"Ti–C": 2.19}, "bond_order": 0.63, "relaxed_force_constant_N_per_m": 160, "ligand's_intrinsic_charge_e": -0.51}, {"ligand": "NMe2", "count": 3, "distances_Å": {"Ti–N": 1.874}, "bond_order": 1.06, "relaxed_force_constant_N_per_m": 333, "ligand's_intrinsic_charge_e": -0.25}], "angles_degrees": {"C–Ti–N": [105], "N–Ti–N": [113]}, "centre's_charge_e": {"intrinsic": 1.25, "Bader": 2.05}, "dipole_moment_D": 4.56, "highest_filled_level_eV": -6.62, "orbital_gap_eV": 5.66, "zero_point_energy_kJ_per_mol": 679.7, "entropy_at_298_K_J_per_mol_K": 595, "strongest_harmonic_infrared_bands_[cm⁻¹,km/mol]": [[624, 158], [985, 350], [1028, 443], [1163, 187], [2987, 525]], "atoms_Å": "Ti 0.000 0.000 0.000; F 0.766 2.364 1.697; C 0.860 1.004 1.746; F 2.188 0.750 1.927; F 0.271 0.653 2.925; C 1.810 -2.119 0.244; N 0.397 -1.817 0.231; C -0.432 -2.969 0.461; H 2.408 -1.212 0.112; H 2.080 -2.821 -0.556; H 2.113 -2.562 1.201; H -0.222 -3.425 1.437; H -1.487 -2.696 0.431; H -0.262 -3.737 -0.304; C 1.764 0.224 -2.460; N 0.857 0.760 -1.482; C 0.617 2.177 -1.643; H 2.746 0.713 -2.406; H 1.906 -0.846 -2.308; H 1.380 0.370 -3.478; H 1.551 2.747 -1.579; H -0.041 2.556 -0.854; H 0.147 2.399 -2.610; C -2.505 -0.152 1.232; N -1.834 0.378 0.066; C -2.700 1.143 -0.788; H -1.804 -0.689 1.879; H -3.307 -0.848 0.953; H -2.944 0.651 1.837; H -2.157 1.511 -1.658; H -3.127 2.006 -0.258; H -3.538 0.533 -1.150"}}, {"species": "Ti(NMe2)3", "name": "tris(dimethylamido)titanium", "formula": "C6H18N3Ti", "spin": "doublet", "⟨S²⟩_in_ωB97M-V": 0.754, "starts_relaxed": {"by the learned potential": 32, "by DFT, until clearly higher": 1}, "in_PBE0-D3(BJ)": {"bonds_to_the_centre": [{"ligand": "NMe2", "count": 3, "distances_Å": {"Ti–N": 1.912}, "bond_order": 0.94, "relaxed_force_constant_N_per_m": 294, "ligand's_intrinsic_charge_e": -0.37}], "angles_degrees": {"N–Ti–N": [120]}, "centre's_charge_e": {"intrinsic": 1.12, "Bader": 1.73}, "centre's_intrinsic_spin_population": 1.11, "dipole_moment_D": 0.0, "highest_filled_level_eV": -4.65, "orbital_gap_eV": 4.0, "zero_point_energy_kJ_per_mol": 640.9, "entropy_at_298_K_J_per_mol_K": 517, "strongest_harmonic_infrared_bands_[cm⁻¹,km/mol]": [[599, 210], [991, 456], [1292, 172], [2966, 762], [3002, 274]], "atoms_Å": "Ti 0.000 0.000 0.000; C 2.470 1.646 0.042; N 1.031 1.610 0.056; C 0.455 2.928 0.118; H 2.889 0.636 0.031; H 2.859 2.181 -0.837; H 2.869 2.151 0.934; H 0.750 3.463 1.033; H -0.637 2.882 0.096; H 0.770 3.545 -0.736; C -2.789 -0.985 0.243; N -1.807 -0.005 0.630; C -2.342 0.972 1.542; H -2.372 -1.697 -0.473; H -3.659 -0.514 -0.237; H -3.162 -1.555 1.107; H -2.731 0.500 2.455; H -1.574 1.685 1.849; H -3.170 1.542 1.092; C 1.922 -1.640 -1.560; N 0.781 -1.607 -0.683; C 0.298 -2.927 -0.370; H 1.687 -2.147 -2.507; H 2.773 -2.170 -1.108; H 2.254 -0.629 -1.811; H -0.545 -2.882 0.324; H -0.036 -3.466 -1.269; H 1.077 -3.539 0.106"}}, {"species": "CF3", "name": "trifluoromethyl radical", "formula": "CF3", "smiles": "F[C](F)F", "spin": "doublet", "⟨S²⟩_in_ωB97M-V": 0.752}], "run_times": ["search over shapes, conformers and spins, with the learned potential OrbMol-v2, 3 runs (4 to 32 atoms): 13 to 570 s each on 4 vCPUs (AMD EPYC).", "PBE0-D3(BJ) relaxations and vibrations, in the DFT code, 2 runs (28 to 32 atoms): 239 to 420 s each on 16 vCPUs (AMD EPYC).", "single points in four functionals, with PBE0's charges and bond orders, in the DFT code, 2 runs (28 to 32 atoms): 211 to 239 s each on 16 vCPUs (AMD EPYC).", "PBE0-D3(BJ) relaxations and vibrations, in the DFT code (4 atoms): 25 s on 4 vCPUs (AMD EPYC).", "single points in four functionals, with PBE0's charges and bond orders, in the DFT code (4 atoms): 10 s on 4 vCPUs (AMD EPYC).", "CCSD(T) in a triple-zeta basis, and MP2 in a quadruple-zeta one, in the DFT code, 2 runs (28 to 32 atoms): 71 to 116 s each on one H200.", "CCSD(T) in a triple-zeta basis, and MP2 in a quadruple-zeta one, in the DFT code (4 atoms): 17 s on 4 vCPUs (AMD EPYC).", "PBE0-D3(BJ) single points of the two unrelaxed fragments, in the DFT code (28 atoms): 32 s on 8 vCPUs (AMD EPYC)."]}